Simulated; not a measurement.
{"formula": "NbO2", "space_group": "I4_1/a", "property": "point defect", "of": {"defect": "F on O's site", "site": ["O", "16f", 0.125, 0.0239, 0.7486]}, "method": {"name": "r²SCAN supercell at one k-point, searched from several starting structures in PBEsol, relaxed in VASP, given its energies by single points in our DFT code, corrected for its size, and set against HSE06's band edges, with VASP's changes of energy in a larger supercell of 192 atoms", "program": "VASP 6.6.1 for the supercells' structures, with our DFT code for their energies, our DFT code for the band edges and the permittivity, and pydefect 0.10.1 for the correction", "known_error": "Twenty donors' levels were 0.15 eV from measured ones on average, but the seven deeper than 0.1 eV were 0.4 off and the worst 1.4; formation energies were 0.5 eV off for Schottky and Frenkel pairs, nearly all in halides, and a like calculation of neutral oxygen vacancies was 0.8 eV off; those tests had no larger supercell. All those tests but the oxygen vacancies' had VASP's energies for the supercells, and not our DFT code's. The cells weren't relaxed again in our DFT code, which would usually change the energies only slightly."}, "notes": ["Only the nearest neighbours are listed, so longer bonds may be left out. An element's sites are numbered in the order in which the structure lists them."], "caution": "Some of these results are doubtful; see the notes after them.", "structure": {"origin_choice": 2, "cell": {"a": 13.728, "c": 5.99}, "sites": [["Nb", "16f", 0.114, 0.1245, 0.4736], ["Nb", "16f", 0.1251, 0.3845, 0.2205], ["O", "16f", 0.0127, 0.3743, 0.9899], ["O", "16f", 0.0258, 0.3757, 0.5031], ["O", "16f", 0.125, 0.0129, 0.2573], ["O", "16f", 0.125, 0.0239, 0.7486]], "relaxed_in": "r²SCAN", "starting_structure": "a measured one from the Crystallography Open Database"}, "values": {"host_band_gap_eV": 1.5, "stable_charges": [1, 0], "further_charges_may_be_stable": true, "transition_levels": [{"charges": "+1/0", "above_valence_band_eV": null, "below_conduction_band_eV": null}], "formation_energy_with_fermi_level_at_valence_band_top_eV": {"+1": -0.63, "0": null}, "formation_energy_with_fermi_level_in_mid_gap_eV": 0.12, "growth_for_these_energies": {"favours_the_defect": "most", "chemical_potentials_from_elements_at_0_K_eV": {"F": -4.07, "O": -3.8}, "in_equilibrium_with": ["solid Nb₂O₃ (structure by analogy)", "solid Nb₂O₃F₃ (structure by analogy)"]}}, "ground_state": {"method": "r²SCAN", "program": "our DFT code", "energy_above_hull_meV_per_atom": 0, "magnetic_order": "none"}, "notes_on_the_results": {"notes": ["The perfect crystal gains by a distortion that a defect or a carrier set off in another calculation, so it is probably unstable at 0 K, and these numbers are for the undistorted form.", "Charges from +1 to −1 were calculated, in a supercell of 96 atoms whose images lie 10.2 Å apart. There, at one mean-value k-point, away from Γ, VASP relaxed 31 defect structures with PBEsol, and then, with r²SCAN, the best at each charge that the defect held. A relaxation stops, often at its first step in the second functional, once it is predicted to gain under 4 meV more in the first or 8 meV in the second, and that gain is counted. One that runs out of steps may have up to 50 meV left. The size correction (after Kumagai and Oba) uses a static permittivity of 22 to 35 by axis. Each of three sites of O had its own search through the charges. The numbers here are for the site O4, on which the defect costs least in PBEsol at a charge of +1. Of the four sites that O has, only three were calculated.", "Aligned by the mean electrostatic potential, HSE06's valence-band top lies 0.48 eV below r²SCAN's, and its conduction-band bottom 0.33 eV above r²SCAN's, whose gap is 0.70 eV with the supercell's settings. Unless it is said below, a deep level stays put while those edges move, so its depth changes by that edge's shift.", "The formation energies and levels are from single points in our DFT code with r²SCAN, at the same k-point, on the structures that VASP relaxed: the perfect cell's and the defect's at charges of +1, 0 and −1. The elements' energies are our DFT code's too, as the chemical potentials are. The structures, the spins, the orbitals that decide which states count, the band masses and the changes in the larger supercell are VASP's. So are r²SCAN's own gap and band edges above. Any other structure's energy is VASP's, plus the two codes' difference at the nearest of those charges.", "With r²SCAN, VASP also relaxed the states that are stable or nearly so in a larger supercell, of 192 atoms whose images lie 13.2 Å apart, and corrected them likewise. That changed their energies by 0.00 eV at +1 and +0.02 eV at −1. The results include those changes, while the structures and any other state's energy are the first cell's. Counting from the valence-band top, the first cell alone gave (+1/0) not settled.", "The level (+1/0) isn't settled: at a charge of 0, not every starting structure settled in the search for a distortion that traps its electron. It isn't known whether the defect can turn negative.", "At a charge of +1, it has 3 Nb at 2.11 to 2.26 Å, where O had 3 Nb at 1.92 to 2.18 Å.", "The levels on the other sites are only for information, and are from r²SCAN's energies in the first supercell, counted from HSE06's valence-band top. On O1 it costs 0.27 eV more in mid-gap, and has (+1/0) not settled. On O3 it costs 0.30 eV more in mid-gap, and has (+1/0) not settled. So a lower state on another site may have been missed.", "These further numbers aren't settled. A state at a charge of 0 isn't counted, since a carrier might trap itself more deeply. If it is counted, then by r²SCAN's own states, at +1, 0 and −1, (+1/0) lies 0.12 eV below the conduction-band bottom. A carrier in a wide orbital is counted from its band edge there, and moves with it from r²SCAN to HSE06. The energy of so spread an electron depends on the cell. At its one k-point, the perfect crystal's lowest empty level lies 0.04 eV above the conduction-band bottom. At a charge of 0 the search for a trapped electron found one that is bound by 0.32 eV, but without the electron that structure relaxes in PBEsol to 0.14 eV below the counted one at +1. The distortion that traps the electron costs 0.35 eV, so that its light would peak at 0.82 eV.", "These numbers aren't settled, and are only for information. With the Fermi level at the valence-band top, the formation energy came out at 0.79 eV or less at a charge of 0. A bound isn't a run's energy, but that of the next charge with a weakly bound carrier added.", "With the Fermi level at the valence-band top, the formation energy is 2.35 eV at a charge of −1. By these runs that charge is never stable, and in a larger cell the defect may not keep it.", "F₂ and O₂ are taken as no richer than at 1000 K and 1 bar, and all else is at 0 K. With the Fermi level less than 0.63 eV above the valence-band top its energy is below zero, so it would form until it had pushed the Fermi level back.", "Another form of this crystal is 3 meV per atom lower, so this one may be unstable to a distortion that this supercell can't hold.", "The remaining notes are on the crystal's structure and ground state.", "At its size, the gap in r²SCAN is typically 20 to 40% too narrow, by our tests, and can be under half the real one."]}, "run_times": {"this_property": ["Our DFT code, r²SCAN single point, 5 runs: from 17 s (48 atoms, 24 k-points) to 91 s (96 atoms, 1 k-point, spin-polarised) on 4 vCPUs, summing to 3.8 min.", "Our DFT code, HSE06 single point with band energies, 2 runs (48 atoms, 24 k-points): 2.1 min (bands at 1 k-point) and 3.0 min (bands at 2 k-points) on 32 vCPUs (AMD EPYC).", "Our DFT code, r²SCAN single point with band energies (48 atoms, 45 k-points, bands at 4 k-points): 8 s on 16 vCPUs (AMD EPYC).", "Our DFT code, r²SCAN DFPT Γ-point phonons, permittivity and Born charges with their ground state (48 atoms, 81 k-points, 81-point k-mesh for the density and further k-points of its own for the field's response): 5.2 min on 16 vCPUs (AMD EPYC 9R45).", "pydefect, finite-size charge corrections, 42 runs: 2 to 5 s each on 4 vCPUs, summing to 1.8 min.", "Its runs, timed or not, include those on the perfect crystal, and any on an element, but not those behind its hull of competing phases."]}}